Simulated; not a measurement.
{"material": "amorphous SiO₂/largely crystalline HfO₂ with an oxide layer of 75% Y and 25% Tl", "family": "dipole layers between amorphous silica and largely crystalline hafnia", "design": {"dopant": "Tl", "codopant": "Y", "share": 75}, "added_cations_1e14_per_cm2": {"Tl": 1.81, "Y": 5.44}, "method": "Learned potentials made this structure. NEP89 quenched the two films, and PET-MAD relaxed them, and then, with every mass set to 25 u, melted the middle of the stack at 5000 K, held it at 3200 K for 4.5 ps, cooled it to 1400 K in 9 ps and then to 100 K, and relaxed it. r²SCAN at 500 eV (PAW, Γ point, dipole correction) then relaxed it for up to 12 steps, towards 0.12 eV/Å. Atoms tagged 0 stayed where the potentials put them, and those tagged 2 moved as one body. The undoped stacks' and crystalline oxides' values were calculated beforehand in the DFT code, with the same PAW files. A threshold shift is the vacuum step of a blank, which is the same stack with a layer of HfO₂, less this stack's.", "check_against_measurements": "This method missed its check: for six elements, differences between mean shifts were 0.32 V off, where 0.25 was allowed and predicting no change gives 0.44. That supports a large change's direction, and not its size. The other quantities are unchecked. No measured shift was compared for Tl. Measured with Y alone, in other stacks: −0.14 V for 0.1 nm of its oxide, and −0.22 V for 0.7 nm (Zheng et al., IEEE Transactions on Electron Devices, 2022).", "limits": "There is no silicon channel, gate metal or fixed charge, and the layer was put at the interface by hand. The potentials have no explicit long-range electrostatics. PET-MAD's energies favour large dipoles more than r²SCAN's do, so it probably exaggerates differences between layers. The slab's free faces can set its gap. The melt's height is fixed by an assumed volume for each oxide, which the added thickness mostly repeats.", "note": "This is one small glass. Its step scatters from glass to glass by 0.6 to 1.2 V, depending on the layer, so only the mean of many is a prediction. A state's shares are as the DFT code divides it among the atoms, and another division would give other shares.", "zero_of_the_shifts": "The blank only adds HfO₂ to HfO₂, which should shift nothing, yet its vacuum step lies 0.26 ± 0.05 V from that of the stack with no layer, for an unknown cause. So the zero of these shifts is unsure by about that much, and those from the blank were mostly more negative than the measured ones.", "threshold_shift_of_all_cells_V": {"mean": -0.614, "standard_error": 0.071, "cells": 126, "mean_from_the_stack_with_no_layer": -0.345}, "r2SCAN": {"vacuum_step_hafnia_less_silica_eV": -0.285, "slab_gap_eV": 4.401, "highest_filled_state_shares": {"O": 0.96, "Si": 0.0, "Hf": 0.04, "Y": 0.0, "Tl": 0.0}, "lowest_empty_state_shares": {"O": 0.48, "Si": 0.06, "Hf": 0.03, "Y": 0.03, "Tl": 0.4}, "threshold_shift_V": -1.341, "largest_force_left_eV_per_angstrom": 0.239, "dopants": {"Tl": {"effective_coordination_number": 3.61, "oxygen_bond_angstrom": 2.765, "share_of_its_oxygens_on_Si": 1.0, "share_of_its_oxygens_on_Hf": 0.12}, "Y": {"effective_coordination_number": 6.04, "oxygen_bond_angstrom": 2.304, "share_of_its_oxygens_on_Si": 0.45, "share_of_its_oxygens_on_Hf": 0.72}}, "Si_O_Si_bridges": 41, "oxygens_on_one_Si": 14, "O_O_bonds": 0}, "structure_from_the_learned_potentials": {"cell_angstrom": [10.5, 10.5, 29.0], "elements": "O Si O O O O O O O O O O O Si Si Si O O Si Si O O O O Si Si O Si Si O Si O Si O O O O Si O Si Si O O O Si O O O O O Si O O O O O O O Si O Si O Si O O Si Si Si Si O O O O Hf O O O Hf O O O Hf O O Hf O O Hf Hf O O Hf O O O O Hf O O O O Hf Hf O Hf O Hf Hf O Hf O O O Hf O O Hf O O Hf O O O Hf Hf O Hf O O O O Hf Hf O O Hf O O O O O Hf O O Y O Y Y Y O Y O Tl O O O Tl Y O O O O", "tags": "100110001110111100110010000011100110110001111101011010011110000111001100121121222111221122211111122121222221211212221121221121112212211221112221111111111111111111", "positions_angstrom": [[4.424, 9.58, 12.827], [8.002, 7.991, 5.975], [7.133, 3.147, 7.346], [7.848, 6.592, 9.446], [2.589, 5.578, 10.941], [8.863, 3.274, 5.438], [6.727, 7.056, 5.588], [1.797, 2.548, 8.425], [0.307, 5.721, 15.062], [4.888, 5.544, 15.354], [2.742, 8.331, 14.678], [3.029, 1.208, 6.511], [10.182, 9.935, 14.514], [4.823, 0.368, 11.949], [9.937, 2.859, 12.028], [5.441, 7.052, 15.823], [7.755, 9.486, 5.313], [6.931, 1.698, 5.089], [5.583, 4.234, 16.086], [4.137, 9.082, 14.326], [6.109, 5.636, 7.721], [7.339, 0.576, 7.449], [0.084, 2.908, 10.501], [2.779, 5.827, 8.327], [5.842, 5.8, 6.134], [6.678, 1.872, 8.216], [9.803, 2.257, 7.894], [6.895, 0.259, 5.891], [4.511, 9.015, 9.442], [5.387, 8.081, 14.574], [0.416, 4.148, 14.575], [10.271, 7.116, 8.106], [10.006, 3.238, 6.575], [0.338, 9.718, 11.869], [4.784, 2.843, 15.709], [5.298, 10.439, 5.893], [7.164, 4.348, 15.898], [7.543, 1.49, 11.195], [10.113, 4.796, 7.021], [2.876, 5.554, 6.727], [8.895, 7.682, 8.764], [6.977, 2.032, 9.774], [8.32, 2.734, 11.889], [4.698, 10.274, 10.442], [0.462, 0.084, 13.263], [0.359, 0.486, 9.526], [8.03, 8.326, 7.56], [5.026, 5.898, 9.961], [1.516, 6.285, 6.142], [3.942, 1.647, 12.372], [9.973, 10.054, 10.533], [4.183, 9.732, 8.059], [6.379, 0.872, 12.109], [0.881, 2.665, 5.926], [4.234, 6.1, 6.003], [9.47, 8.678, 9.887], [1.943, 0.251, 13.887], [3.357, 7.956, 9.868], [3.392, 6.308, 9.797], [3.01, 3.944, 6.533], [10.464, 6.344, 6.682], [6.355, 4.455, 5.319], [4.367, 0.51, 7.096], [1.988, 3.785, 14.527], [8.63, 0.344, 10.921], [6.237, 6.557, 9.073], [2.219, 2.569, 6.845], [7.271, 3.165, 5.733], [0.371, 2.063, 9.121], [5.852, 8.144, 9.14], [9.401, 7.14, 5.676], [5.075, 1.674, 7.999], [9.094, 7.145, 18.141], [9.182, 9.981, 23.483], [9.334, 9.688, 18.022], [2.128, 7.1, 18.329], [5.681, 8.517, 22.09], [7.427, 8.572, 18.043], [2.182, 0.74, 21.903], [2.182, 3.266, 22.091], [7.432, 0.774, 23.859], [5.678, 0.508, 19.827], [10.478, 1.575, 12.834], [0.492, 9.836, 19.927], [7.431, 7.399, 22.379], [3.93, 6.025, 23.851], [4.191, 10.475, 15.284], [2.161, 0.563, 19.755], [2.182, 9.982, 23.484], [3.933, 8.833, 23.911], [9.18, 0.735, 21.9], [3.892, 3.205, 18.593], [7.409, 1.819, 20.204], [7.4, 9.842, 19.675], [3.883, 9.897, 20.042], [5.402, 9.8, 18.025], [9.14, 5.743, 19.749], [3.932, 0.775, 23.854], [2.182, 8.515, 22.092], [7.293, 9.766, 16.379], [5.682, 5.991, 21.898], [2.136, 5.68, 19.784], [3.931, 2.15, 22.384], [9.181, 3.26, 22.095], [5.682, 4.734, 23.48], [7.428, 3.585, 23.909], [3.93, 7.401, 22.381], [0.384, 8.371, 18.526], [7.43, 8.833, 23.906], [5.797, 0.632, 16.506], [3.976, 1.944, 20.275], [0.433, 3.582, 23.909], [7.339, 4.63, 19.782], [5.682, 9.984, 23.483], [9.183, 8.512, 22.091], [0.429, 6.023, 23.859], [9.217, 0.528, 19.76], [3.847, 7.148, 20.27], [9.185, 5.984, 21.898], [3.911, 8.385, 18.644], [2.176, 5.989, 21.901], [3.932, 3.584, 23.909], [0.356, 7.126, 20.196], [1.569, 9.783, 15.852], [0.431, 7.395, 22.385], [7.539, 7.07, 20.327], [5.779, 5.867, 19.856], [7.306, 1.813, 16.247], [0.432, 8.832, 23.911], [7.431, 6.026, 23.851], [5.489, 1.808, 18.209], [2.181, 4.733, 23.482], [7.43, 2.147, 22.385], [2.239, 9.631, 17.944], [3.963, 4.644, 19.971], [0.432, 2.147, 22.383], [5.681, 3.267, 22.089], [2.402, 1.914, 18.274], [5.775, 7.422, 18.647], [0.448, 1.827, 20.196], [5.684, 0.741, 21.902], [9.182, 4.732, 23.483], [0.429, 0.772, 23.855], [2.386, 4.543, 17.817], [2.223, 6.412, 16.177], [5.399, 4.431, 17.734], [0.509, 3.087, 17.994], [7.475, 3.108, 18.182], [9.131, 0.671, 16.192], [4.16, 7.488, 16.739], [3.179, 2.03, 14.368], [10.036, 3.356, 15.661], [3.767, 3.296, 10.384], [9.213, 1.773, 18.18], [0.834, 0.987, 16.408], [0.464, 4.61, 19.794], [0.705, 6.637, 11.988], [8.802, 5.712, 16.246], [6.955, 7.061, 16.387], [10.323, 4.11, 12.981], [9.187, 4.559, 17.983], [0.674, 8.107, 16.455]]}, "structure_after_r2SCAN": {"cell_angstrom": [10.5, 10.5, 29.0], "elements": "O Si O O O O O O O O O O O Si Si Si O O Si Si O O O O Si Si O Si Si O Si O Si O O O O Si O Si Si O O O Si O O O O O Si O O O O O O O Si O Si O Si O O Si Si Si Si O O O O Hf O O O Hf O O O Hf O O Hf O O Hf Hf O O Hf O O O O Hf O O O O Hf Hf O Hf O Hf Hf O Hf O O O Hf O O Hf O O Hf O O O Hf Hf O Hf O O O O Hf Hf O O Hf O O O O O Hf O O Y O Y Y Y O Y O Tl O O O Tl Y O O O O", "tags": "100110001110111100110010000011100110110001111101011010011110000111001100121121222111221122211111122121222221211212221121221121112212211221112221111111111111111111", "positions_angstrom": [[4.853, 9.225, 12.746], [8.002, 7.991, 5.975], [7.133, 3.147, 7.346], [7.844, 6.586, 9.438], [2.61, 5.568, 10.957], [8.863, 3.274, 5.438], [6.727, 7.056, 5.588], [1.797, 2.548, 8.425], [0.531, 5.367, 15.066], [5.018, 4.983, 15.368], [3.03, 7.728, 14.334], [3.029, 1.208, 6.511], [9.916, 9.74, 14.036], [4.968, 0.164, 12.01], [10.115, 2.662, 12.023], [5.675, 6.501, 15.694], [7.755, 9.486, 5.313], [6.931, 1.698, 5.089], [5.73, 3.656, 16.073], [4.437, 8.491, 14.115], [6.109, 5.636, 7.721], [7.339, 0.576, 7.449], [0.15, 2.782, 10.47], [2.779, 5.827, 8.327], [5.842, 5.8, 6.134], [6.678, 1.872, 8.216], [9.803, 2.257, 7.894], [6.895, 0.259, 5.891], [4.499, 9.005, 9.442], [5.676, 7.466, 14.377], [0.688, 3.849, 14.472], [10.271, 7.116, 8.106], [10.006, 3.238, 6.575], [0.575, 9.608, 11.639], [4.729, 2.36, 15.887], [5.298, 10.439, 5.893], [7.288, 3.612, 15.764], [7.665, 1.426, 11.172], [10.113, 4.796, 7.021], [2.876, 5.554, 6.727], [8.895, 7.682, 8.764], [7.061, 2.01, 9.768], [8.481, 2.588, 11.972], [4.647, 10.248, 10.463], [0.573, -0.18, 13.13], [0.429, 0.393, 9.344], [8.03, 8.326, 7.56], [5.03, 5.867, 9.957], [1.516, 6.285, 6.142], [4.062, 1.307, 12.67], [10.095, 9.999, 10.426], [4.183, 9.732, 8.059], [6.503, 0.741, 12.029], [0.881, 2.665, 5.926], [4.234, 6.1, 6.003], [9.448, 8.652, 9.88], [2.041, -0.322, 13.787], [3.357, 7.932, 9.857], [3.403, 6.287, 9.796], [3.01, 3.944, 6.533], [10.464, 6.344, 6.682], [6.355, 4.455, 5.319], [4.367, 0.51, 7.096], [2.289, 3.576, 14.452], [8.811, 0.354, 10.857], [6.236, 6.549, 9.078], [2.219, 2.569, 6.845], [7.271, 3.165, 5.733], [0.396, 1.993, 9.072], [5.839, 8.132, 9.139], [9.401, 7.14, 5.676], [5.075, 1.674, 7.999], [9.401, 6.419, 17.948], [9.438, 9.257, 23.319], [9.569, 8.957, 17.978], [2.4, 6.439, 18.135], [5.938, 7.794, 21.926], [7.686, 7.758, 18.116], [2.438, 0.016, 21.739], [2.439, 2.542, 21.927], [7.689, 0.051, 23.695], [5.936, -0.189, 19.696], [10.873, 1.43, 12.75], [0.797, 9.129, 19.772], [7.687, 6.675, 22.215], [4.187, 5.301, 23.687], [4.368, 9.771, 15.246], [2.44, -0.118, 19.617], [2.439, 9.259, 23.32], [4.19, 8.109, 23.747], [9.436, 0.011, 21.736], [4.139, 2.481, 18.373], [7.673, 1.113, 20.028], [7.662, 9.136, 19.616], [4.142, 9.175, 19.972], [5.683, 9.067, 17.999], [9.397, 5.028, 19.587], [4.189, 0.051, 23.69], [2.439, 7.792, 21.928], [7.54, 8.957, 16.369], [5.939, 5.268, 21.734], [2.39, 4.991, 19.604], [4.188, 1.426, 22.22], [9.438, 2.537, 21.931], [5.938, 4.01, 23.316], [7.685, 2.861, 23.746], [4.187, 6.677, 22.217], [0.652, 7.696, 18.359], [7.687, 8.109, 23.742], [6.091, -0.195, 16.409], [4.235, 1.23, 20.085], [0.69, 2.858, 23.746], [7.606, 3.912, 19.683], [5.939, 9.26, 23.319], [9.44, 7.788, 21.928], [0.686, 5.299, 23.696], [9.488, -0.169, 19.61], [4.077, 6.4, 20.121], [9.442, 5.261, 21.735], [4.176, 7.698, 18.564], [2.433, 5.265, 21.737], [4.189, 2.86, 23.745], [0.627, 6.418, 20.019], [2.161, 9.183, 15.822], [0.688, 6.672, 22.221], [7.829, 6.42, 20.074], [5.977, 5.052, 19.681], [7.542, 1.006, 16.055], [0.689, 8.108, 23.747], [7.688, 5.302, 23.687], [5.758, 1.084, 18.038], [2.438, 4.009, 23.319], [7.687, 1.424, 22.221], [2.608, 9.032, 17.867], [4.173, 3.892, 19.816], [0.689, 1.423, 22.22], [5.938, 2.543, 21.925], [2.616, 1.25, 18.112], [5.964, 6.625, 18.488], [0.697, 1.126, 20.034], [5.941, 0.017, 21.738], [9.438, 4.008, 23.319], [0.686, 0.049, 23.691], [2.648, 3.897, 17.634], [2.592, 5.68, 16.014], [5.695, 3.836, 17.734], [0.722, 2.437, 17.863], [7.723, 2.366, 18.032], [9.356, -0.209, 16.061], [4.39, 7.075, 16.536], [3.064, 1.554, 14.559], [10.379, 2.942, 15.516], [3.617, 3.271, 10.739], [9.485, 1.053, 17.991], [1.195, 0.345, 16.115], [0.719, 3.908, 19.611], [1.0, 6.779, 12.359], [8.981, 5.001, 16.103], [7.168, 6.357, 16.255], [10.557, 3.927, 12.928], [9.373, 3.84, 17.841], [0.991, 7.715, 16.268]]}, "run_times": ["melt and quench of 2 cells with the learned potential PET-MAD, 64 runs (162 atoms): 1,993 to 5,493 s each on 4 vCPUs (AMD EPYC, Intel Xeon).", "r²SCAN relaxation, 126 runs (162 atoms): 98 to 1,571 s each on 16 vCPUs (AMD EPYC, Intel Xeon).", "HSE06 single point, 3 runs (162 atoms): 834 to 1,563 s each on 16 vCPUs (Intel Xeon)."]}